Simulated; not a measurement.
{"material": "GaSe-type In₂SSe (S–In–In–Se from the bottom) on GaSe-type In₂SSe (Se–In–In–S from the bottom), parallel", "series": ["One layer on GaSe-type In₂SSe (Se–In–In–S from the bottom), parallel, on a common lattice: the upper layer changes", "GaSe-type In₂SSe (S–In–In–Se from the bottom) on one layer, parallel, on a common lattice: the lower layer changes", "Bilayers of one compound, of GaSe's type, in which one layer is the mirror image of the other: the compound changes"], "method": "Plane-wave PAW DFT in VASP, with static nuclei and a dipole correction, for a free-standing stack. It's relaxed in r²SCAN+rVV10 at 380 eV and 12×12 k-points, and again in each of rev-vdW-DF2, optB86b-vdW and LDA, on that method's own lattice. The lattice is the lone layer's. HSE06-D3(BJ) gives single points on the r²SCAN+rVV10 structures, at 350 eV and 6×6 k-points. Levels are generalised Kohn–Sham ones, on the mesh and the lines of symmetry, or for HSE06 on its mesh and at the main method's edges and valleys. Spin–orbit coupling is left out unless it's named, and starts with spin were tried in r²SCAN+rVV10. Each layer's type of structure is assumed, and it may never have been made in that form. The whole upper layer is shifted along the cell's long diagonal, and at each shift only its mean place in the plane is held. Each stacking keeps its symmetry, which in the hollows is threefold. Barriers and stresses are read from a Fourier series through those energies and slopes. Real bilayers switch by moving their walls, so the barrier gives no coercive field. The FFT grids are set by hand, so that compared runs share them, and VASP warns wherever one is under its accurate size.", "definitions": "In the eclipsed stacking the facing anions lie over each other, and the hollow ones are a third and two thirds of the cell's long diagonal from it. A stacking's letters are its planes' sites from the bottom, with capitals for the anions and a space between layers. Two layers are parallel if the sites run the same way from the first plane of each to its second. The binding energy is against the layers alone on the same lattice, per area of one interface, and a spacing is between the facing planes of atoms. The potential's step is the electrostatic potential in the vacuum above less that below, and so is positive where the dipole points up. An electron's vacuum level is that much higher below than above. The polarisation is the dipole per area, which is ε₀ times the step. The moved electrons are those that cross the middle of a gap as the layers are put together.", "known_errors": ["Against measurements, r²SCAN+rVV10's mean absolute error, as a share of their mean, is 16% for the steps of BN's and four dichalcogenides' parallel stacks of 2 to 6 layers (chiefly Wang et al., arXiv:2108.07659, and Cao et al., arXiv:2407.20303; 14 values, mostly too low; 18% in changes between like cases, with 13 of 16 the right way; mark met); 2.8% for a BN bilayer's steps up to 1.7 GPa (arXiv:2609.30491; 5 values, mostly too high; 13% in changes between like cases, with 10 of 10 the right way; mark met); 6% for the splittings at K between the layers of WSe₂ (2 values; 36% in changes between like cases, with 1 of 1 the right way; mark met); 7% for bilayers' shear modes (10 values, mostly too low; 29% in changes between like cases, with 4 of 4 the right way; mark met); 6% for their breathing modes (7 values, mostly too low; 48% in changes between like cases, with 5 of 5 the right way; mark met); 51% for a shear wall's width in WS₂ (Weston et al., arXiv:1911.12664, who don't define it; 1 value, too high; mark missed); 0.3% for hexagonal layers' lattice constants, against their bulk crystals' (11 values, mostly too high; 2.2% in changes between like cases, with 53 of 53 the right way; mark met); 1.6% for the distances between layers' middles, against their bulk crystals' (13 values, mostly too high; 3.4% in changes between like cases, with 67 of 67 the right way; mark met). The marks are our own, and were set beforehand.", "Barriers and binding energies weren't checked against measurements. In an early sample of these bilayers, the bridge's energy differs from the RPA's by 6% (40 cases, and 30% at worst) in r²SCAN+rVV10, and by 77% (40 cases, mostly above, and 124% at worst) in HSE06-D3(BJ). Neither the RPA nor HSE06-D3(BJ) has its own spacings, on which that energy depends steeply.", "The LDA has no long-range dispersion. Its binding energies in an early sample of bilayers differ from r²SCAN+rVV10's by 34% (144 cases, mostly below, and 50% at worst).", "In an early sample, Quantum ESPRESSO differs from VASP by 7% (47 cases, mostly below, and at worst −9.9 against +1.9 mV) in the step, and 11% (56 cases, mostly below, and 18% at worst) in the bridge's energy. Each such percentage is the sum of the differences' sizes over the sum of the values'. A later case can differ by more than the sample's worst.", "A Janus layer's own step differs between the codes through Quantum ESPRESSO's potentials, which were made for PBE. In one MoSSe layer its step is 11% under VASP's with PseudoDojo's and 5% over with SG15's, while harder potentials move VASP's by under 2%.", "Band edges and gaps weren't checked against measurements. These methods' gaps, HSE06's included, are usually under a free layer's quasiparticle gap."], "layers_from_the_bottom": [{"layer": "GaSe-type In₂SSe (Se–In–In–S from the bottom)", "structure": "of GaSe's type", "r²SCAN+rVV10": {"own_lattice_constant_A": 3.93, "strain_percent": 0.0, "size_of_its_own_step_V": 0.173}}, {"layer": "GaSe-type In₂SSe (S–In–In–Se from the bottom)", "structure": "of GaSe's type", "r²SCAN+rVV10": {"own_lattice_constant_A": 3.93, "strain_percent": 0.0, "size_of_its_own_step_V": 0.173}}], "symmetry": "The two hollow stackings are each other's mirror images, with the same energy and opposite dipoles. So only the first is listed, and the bridge and the eclipsed stacking have no vertical dipole.", "lattice_constant_A": {"r²SCAN+rVV10": 3.93, "rev-vdW-DF2": 3.957, "optB86b-vdW": 3.945, "LDA": 3.877}, "binding_energy_in_the_lower_hollow_meV_per_A2": {"r²SCAN+rVV10": 15.23, "LDA": 10.08}, "stackings": {"first hollow": {"sites": "AbbA BccB", "spacing_A": {"r²SCAN+rVV10": 2.974, "rev-vdW-DF2": 2.887, "optB86b-vdW": 2.895, "LDA": 2.748}, "potential's_step_mV": {"r²SCAN+rVV10": 34.2, "rev-vdW-DF2": 29.4, "optB86b-vdW": 27.4, "LDA": 28.4, "HSE06-D3(BJ)": 37.0}, "upward_force_left_on_the_upper_layer_eV_per_A_per_cell": {"HSE06-D3(BJ)": -0.076}, "electrons_moved_up_1e12_per_cm2": {"r²SCAN+rVV10": [-0.31]}, "rise_of_the_mean_potential_at_the_atoms_between_the_layers_mV": {"r²SCAN+rVV10": 33.0, "rev-vdW-DF2": 28.5, "rev-vdW-DF2 with spin–orbit coupling": 28.3, "optB86b-vdW": 26.7, "LDA": 26.1, "HSE06": 36.3}, "shear_mode_of_rigid_layers_per_cm": {"r²SCAN+rVV10": 15.1, "rev-vdW-DF2": 15.4, "optB86b-vdW": 15.3, "LDA": 16.8}, "breathing_mode_of_rigid_layers_per_cm": {"r²SCAN+rVV10": 24.9, "rev-vdW-DF2": 25.2, "optB86b-vdW": 25.1, "LDA": 26.5}, "gap_eV": {"r²SCAN+rVV10": 1.69, "rev-vdW-DF2": 1.129, "rev-vdW-DF2 with spin–orbit coupling": 1.114, "optB86b-vdW": 1.208, "LDA": 1.259, "HSE06": 2.092}, "valence_and_conduction_edges_against_the_vacuum_above_eV": {"r²SCAN+rVV10": [-6.056, -4.366], "rev-vdW-DF2": [-5.947, -4.818], "rev-vdW-DF2 with spin–orbit coupling": [-5.922, -4.808], "optB86b-vdW": [-5.928, -4.721], "LDA": [-5.914, -4.656], "HSE06": [-6.307, -4.215]}, "their_places": {"r²SCAN+rVV10": ["0.11 of the way from Γ to K, with 53% and 47% on the layers from the bottom", "Γ, with 45% and 55% on the layers from the bottom"], "rev-vdW-DF2 with spin–orbit coupling": ["0.15 of the way from Γ to K, with 54% and 46% on the layers from the bottom", "Γ, with 45% and 55% on the layers from the bottom"], "HSE06": ["0.11 of the way from Γ to K, with 53% and 47% on the layers from the bottom", "Γ, with 45% and 55% on the layers from the bottom"]}}, "bridge": {"sites": "midway between the hollows", "energy_over_the_first_hollow_meV_per_cell": {"r²SCAN+rVV10": 22.61, "LDA": 24.66, "HSE06-D3(BJ)": 31.69}, "spacing_A": {"r²SCAN+rVV10": 3.128, "LDA": 2.922}, "upward_force_left_on_the_upper_layer_eV_per_A_per_cell": {"HSE06-D3(BJ)": -0.075}}, "eclipsed": {"sites": "AbbA AbbA", "energy_over_the_first_hollow_meV_per_cell": {"r²SCAN+rVV10": 95.12, "optB86b-vdW": 100.06, "LDA": 86.81, "HSE06-D3(BJ)": 139.11}, "spacing_A": {"r²SCAN+rVV10": 3.795, "rev-vdW-DF2": 3.702, "optB86b-vdW": 3.686, "LDA": 3.655}, "upward_force_left_on_the_upper_layer_eV_per_A_per_cell": {"HSE06-D3(BJ)": -0.066}}}, "sliding_between_the_hollows": {"change_in_the_step_from_the_first_to_the_second_mV": {"r²SCAN+rVV10": -68.5, "rev-vdW-DF2": -58.7, "optB86b-vdW": -54.7, "LDA": -56.8, "HSE06-D3(BJ)": -74.1}, "half_the_change_in_polarisation_pC_per_m": {"r²SCAN+rVV10": 0.303, "rev-vdW-DF2": 0.26, "optB86b-vdW": 0.242, "LDA": 0.252, "HSE06-D3(BJ)": 0.328}, "methods_agree_on_that_change's_sign": "yes", "barrier_from_the_lower_hollow_meV_per_cell": {"r²SCAN+rVV10": 22.61, "LDA": 24.66}, "barrier_from_the_lower_hollow_meV_per_A2": {"r²SCAN+rVV10": 1.691, "LDA": 1.894}, "largest_shear_stress_out_of_the_lower_hollow_MPa": {"r²SCAN+rVV10": 376.0, "optB86b-vdW": 381.0, "LDA": 436.0}}, "lone_wall_between_opposite_domains": {"model": "These are worked out from each method's sliding curve and the layer's stiffness, by the continuum Frenkel–Kontorova model of two flat sheets that share the strain, and not from a cell with a wall in it. A shear wall runs along the slip, and a tensile one across it. The width is the slip over its steepest gradient.", "layer's_C11_and_C12_N_per_m": {"r²SCAN+rVV10": [63.2, 18.8], "rev-vdW-DF2": [55.1, 15.1], "optB86b-vdW": [56.0, 15.7], "LDA": [61.6, 17.8]}, "shear_wall's_energy_eV_per_nm": {"r²SCAN+rVV10": 0.733, "rev-vdW-DF2": 0.699, "optB86b-vdW": 0.707, "LDA": 0.77}, "shear_wall's_width_nm": {"r²SCAN+rVV10": 3.25, "rev-vdW-DF2": 3.1, "optB86b-vdW": 3.08, "LDA": 3.01}, "tensile_wall's_energy_eV_per_nm": {"r²SCAN+rVV10": 1.236, "rev-vdW-DF2": 1.161, "optB86b-vdW": 1.177, "LDA": 1.292}, "tensile_wall's_width_nm": {"r²SCAN+rVV10": 5.48, "rev-vdW-DF2": 5.15, "optB86b-vdW": 5.14, "LDA": 5.04}}, "r²SCAN+rVV10_along_the_long_diagonal": {"shift_from_the_eclipsed_stacking_A": [0.0, 1.134, 2.269, 2.836, 3.403], "energy_meV_per_cell": [95.12, 62.76, 0.0, 12.85, 22.61], "spacing_A": [3.795, 3.441, 2.974, 3.06, 3.128], "potential's_step_mV": [0.0, 6.6, 34.2, 22.6, 0.0]}, "r²SCAN+rVV10_structure_in_the_first_hollow": {"cell_A": [[3.4033, -1.9649, 0.0], [3.4033, 1.9649, 0.0], [0.0, 0.0, 28.0]], "fractional_positions": {"Se": "0.0000 0.0000 0.2595; 0.3333 0.3333 0.7405", "In": "0.3333 0.3333 0.3067; 0.3333 0.3333 0.4063; 0.6667 0.6667 0.5937; 0.6667 0.6667 0.6933", "S": "0.0000 0.0000 0.4469; 0.3333 0.3333 0.5531"}}, "run_times": ["r²SCAN+rVV10 relaxation in VASP, 3 runs (4 atoms): 218 to 451 s each on 8 vCPUs (AMD EPYC, Intel Xeon).", "r²SCAN+rVV10 relaxation in VASP, 4 runs (4 to 8 atoms): 378 to 790 s each on 16 vCPUs (AMD EPYC, Intel Xeon).", "r²SCAN+rVV10 relaxation in VASP, 4 runs (8 atoms): 470 to 772 s each on 32 vCPUs (AMD EPYC, Intel Xeon).", "r²SCAN+rVV10 single point and bands in VASP (8 atoms): 206 s on 32 vCPUs (AMD EPYC).", "r²SCAN+rVV10 single points in VASP (8 atoms): 967 s on 16 vCPUs (AMD EPYC).", "rev-vdW-DF2 relaxation in VASP, 6 runs (4 to 8 atoms): 55 to 664 s each on 8 vCPUs (AMD EPYC, Intel Xeon).", "rev-vdW-DF2 relaxation in VASP, 3 runs (8 atoms): 240 to 405 s each on 16 vCPUs (AMD EPYC, Intel Xeon).", "rev-vdW-DF2 single point and bands in VASP (8 atoms): 139 s on 16 vCPUs (Intel Xeon).", "rev-vdW-DF2 single point and bands with spin–orbit coupling in VASP (8 atoms): 589 s on 32 vCPUs (AMD EPYC).", "rev-vdW-DF2 single points in VASP (8 atoms): 573 s on 8 vCPUs (AMD EPYC).", "optB86b-vdW relaxation in VASP, 6 runs (4 to 8 atoms): 65 to 364 s each on 8 vCPUs (AMD EPYC, Intel Xeon).", "optB86b-vdW relaxation in VASP, 3 runs (8 atoms): 331 to 469 s each on 16 vCPUs (AMD EPYC).", "optB86b-vdW single point and bands in VASP (8 atoms): 140 s on 16 vCPUs (AMD EPYC).", "optB86b-vdW single points in VASP (8 atoms): 658 s on 8 vCPUs (AMD EPYC).", "LDA relaxation in VASP, 9 runs (4 to 8 atoms): 42 to 679 s each on 8 vCPUs (AMD EPYC).", "LDA single point and bands in VASP (8 atoms): 82 s on 16 vCPUs (AMD EPYC).", "LDA single points in VASP (8 atoms): 296 s on 8 vCPUs (AMD EPYC).", "HSE06-D3(BJ) single point in VASP, 3 runs (8 atoms): 420 to 591 s each on 32 vCPUs (AMD EPYC, Intel Xeon).", "r²SCAN+rVV10 single points with spin in VASP (8 atoms): 1,071 s on 16 vCPUs (AMD EPYC).", "r²SCAN+rVV10 single points of the layers, together and alone, in VASP (8 atoms): 357 s on 16 vCPUs (AMD EPYC)."]}